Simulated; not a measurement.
{"formula": "Ba2NiUO6", "space_group": "Fm-3m", "property": "phonon spectrum", "method": {"name": "harmonic phonons by finite displacements in r²SCAN+U", "program": "The DFT code for the forces and phonopy 4.13 for the interpolation, with our own scripts for the force constants and sums", "known_error": "In our tests of r²SCAN on magnetic insulators, mostly with a U, the highest optical frequency at Γ, without any longitudinal shift, was typically 1% from the measured one and at worst 35% (17 crystals), and the entropy, which lacks the spins' part, up to 22% too low (4)."}, "notes": ["The force constants are from frozen waves at 3 distinct wavevectors, on a superlattice that is at least 11 Å across.", "The LO–TO splitting is from Born charges and ε∞ found by perturbation theory with PBEsol+U, on the crystal as relaxed in PBEsol+U, with a U of 6.2 eV on Ni, so the longitudinal modes and the highest frequency are less sure than the rest.", "The sums over the modes are given whether or not the crystal survives to each temperature, and leave out anharmonicity, thermal expansion and the spins' part.", "An instability between the calculated wavevectors could be missed, as could a weak one to a uniform strain.", "The Debye temperature is that of a Debye spectrum with the same mean frequency, and can lie far from the usual one, which rests on the sound waves.", "The dispersion's lines are in the reciprocal axes of the conventional cell, and run from Γ up to the wave that doubles the primitive cell. A point with * is interpolated, which is least sure for the lowest branches, and can make a real mode imaginary. At ζ = 0 the longitudinal modes have their shift for that direction.", "The vibrations are calculated without spin–orbit coupling, which can shift them with such heavy atoms.", "The remaining notes are on the crystal's structure and ground state.", "In our tests on oxides of divalent Mn or Ni, the gap in r²SCAN with a U was mostly too narrow, by up to 1.8 eV.", "With spin–orbit coupling a gap in r²SCAN+U is usually too narrow, so it needn't be nearer the real one than the gap without.", "r²SCAN+U can choose the wrong magnetic order, or give one to a crystal that really has none."], "caution": "The crystal's structure or ground state is in some doubt; see the notes after the results.", "values": {"has_imaginary_modes": false, "highest_frequency_cm-1": 740, "optical_frequencies_at_gamma_cm-1": [56, 56, 56, 104, 104, 104, 110, 110, 110, 221, 221, 221, 245, 245, 245, 285, 285, 285, 345, 345, 345, 405, 405, 552, 552, 552, 740], "frequencies_at_zone_boundary_cm-1": {"L": [66, 66, 89, 91, 91, 108, 124, 124, 146, 146, 149, 162, 198, 204, 226, 226, 242, 242, 299, 299, 316, 316, 359, 392, 467, 467, 512, 512, 692, 723], "X": [78, 78, 81, 83, 83, 96, 124, 124, 129, 135, 192, 197, 197, 226, 226, 267, 278, 278, 281, 281, 290, 290, 352, 391, 404, 549, 549, 567, 624, 716]}, "dispersion_cm-1": {"(ζ, 0, 0)": {"ζ = 0": [0, 0, 0, 56, 56, 56, 104, 104, 104, 110, 110, 135, 221, 221, 225, 245, 245, 245, 285, 285, 345, 345, 345, 352, 405, 405, 552, 552, 660, 740], "ζ = 1/2*": [55, 55, 78, 91, 93, 93, 93, 115, 115, 142, 142, 144, 201, 225, 225, 249, 249, 256, 283, 283, 331, 331, 350, 369, 403, 477, 550, 550, 651, 732], "ζ = 1": [78, 78, 81, 83, 83, 96, 124, 124, 129, 135, 192, 197, 197, 226, 226, 267, 278, 278, 281, 281, 290, 290, 352, 391, 404, 549, 549, 567, 624, 716]}, "(ζ, ζ, 0)": {"ζ = 0": [0, 0, 0, 56, 56, 56, 104, 104, 104, 110, 110, 135, 221, 221, 225, 245, 245, 245, 285, 285, 345, 345, 345, 352, 405, 405, 552, 552, 660, 740], "ζ = 1/2*": [61, 71, 83, 94, 94, 110, 117, 127, 143, 146, 146, 150, 201, 211, 229, 229, 254, 272, 279, 284, 318, 326, 368, 368, 451, 468, 513, 553, 673, 724], "ζ = 1": [78, 78, 81, 83, 83, 96, 124, 124, 129, 135, 192, 197, 197, 226, 226, 267, 278, 278, 281, 281, 290, 290, 352, 391, 404, 549, 549, 567, 624, 716]}, "(ζ, ζ, ζ)": {"ζ = 0": [0, 0, 0, 56, 56, 56, 104, 104, 104, 110, 110, 135, 221, 221, 225, 245, 245, 245, 285, 285, 345, 345, 345, 352, 405, 405, 552, 552, 660, 740], "ζ = 1/4*": [44, 44, 85, 98, 98, 98, 107, 112, 112, 119, 119, 131, 218, 219, 219, 230, 255, 255, 277, 277, 337, 337, 349, 376, 432, 432, 538, 538, 673, 735], "ζ = 1/2": [66, 66, 89, 91, 91, 108, 124, 124, 146, 146, 149, 162, 198, 204, 226, 226, 242, 242, 299, 299, 316, 316, 359, 392, 467, 467, 512, 512, 692, 723]}}, "density_of_states": {"bin_width_cm-1": 40, "percent_of_modes": [0, 7, 16, 13, 5, 10, 9, 10, 4, 5, 2, 3, 2, 6, 0, 0, 3, 2, 2]}, "mean_frequency_cm-1": 268, "mean_frequency_by_element_cm-1": {"Ba": 98, "Ni": 207, "U": 173, "O": 351}, "debye_temperature_of_the_mean_frequency_K": 515, "widest_gap_cm-1": 57, "branch_groups": [{"branches": 24, "range_cm-1": [0, 392], "kinetic_energy_percent": {"O": 51, "Ba": 25, "Ni": 12, "U": 11}}, {"branches": 4, "range_cm-1": [403, 567], "kinetic_energy_percent": {"O": 95}}, {"branches": 1, "range_cm-1": [624, 692], "kinetic_energy_percent": {"O": 94}}, {"branches": 1, "range_cm-1": [713, 740], "kinetic_energy_percent": {"O": 100}}], "zero_point_energy_meV_per_atom": 49.9, "vibrational_free_energy_meV_per_atom": {"50 K": 50, "100 K": 47, "200 K": 33, "298 K": 10, "600 K": -99, "1000 K": -301}, "vibrational_entropy_J_per_K_mol_atoms": {"50 K": 2.4, "100 K": 8.0, "200 K": 18.3, "298 K": 26.2, "600 K": 42.1, "1000 K": 54.4}, "isochoric_heat_capacity_J_per_K_mol_atoms": {"50 K": 5.1, "100 K": 11.4, "200 K": 18.2, "298 K": 21.1, "600 K": 23.8, "1000 K": 24.5}, "isochoric_specific_heat_at_298_K_J_per_g_K": 0.316, "mean_on_site_force_constant_N_per_m": {"Ba": 89, "Ni": 160, "U": 678, "O": 144}, "rms_displacement_along_one_axis_at_298_K_Å": {"Ba": 0.085, "Ni": 0.067, "U": 0.057, "O": 0.1}, "rms_displacement_along_one_axis_at_0_K_Å": {"Ba": 0.037, "Ni": 0.039, "U": 0.025, "O": 0.063}}, "structure": {"cell": {"a": 8.353}, "sites": [["Ba", "8c", 0.25, 0.25, 0.25], ["Ni", "4a", 0, 0, 0], ["U", "4b", 0.5, 0.5, 0.5], ["O", "24e", 0.2508, 0, 0]], "relaxed_in": "r²SCAN+U (U = 2.4 eV on Ni and 1 eV on uranium)", "starting_structure": "a calculated one from the Materials Project"}, "measured": ["The measured highest Raman-active phonon that isn't an LO mode is 743 cm⁻¹, by Raman scattering (Liegeois-Duyckaerts and Tarte, Spectrochimica Acta Part A, 1974).", "A measured frequency includes anharmonicity, which a harmonic one leaves out, and a mode that the measurement doesn't see can lie higher."], "ground_state": {"method": "r²SCAN+U", "program": "dft", "energy_above_hull_meV_per_atom": 0, "magnetic_order": "ferromagnetic", "kind_of_order_is_decided_in_this_method": false}, "notes_on_the_results": {"notes": ["The optical frequencies at Γ are without the shift of the longitudinal modes, which takes none above the highest.", "The zone's boundary is listed only where a wave doubles the cell. The softest mode there has 59% of its kinetic energy on Ba and 33% on U, and moves the atoms mostly across the wavevector. Ba moves furthest.", "The forces are those of its calculated ferromagnetic order at 0 K.", "The remaining notes are on the crystal's structure and ground state.", "The magnetic order is undecided, since the lowest states are too close to rank with confidence."]}, "run_times": {"this_property": ["r²SCAN+U single point (10 atoms, 6×6×6 k-mesh, spin-polarised): 22 s on 4 vCPUs (AMD EPYC).", "r²SCAN+U single point, 12 runs (spin-polarised): from 45 s (10 atoms, 6×6×6 k-mesh) to 1.8 min (20 atoms, 108 k-points) on 16 vCPUs (AMD EPYC), summing to 16 min.", "PBEsol+U single point, 2 runs (10 atoms, spin-polarised): 7 s (4×4×4 k-mesh) and 15 s (7×7×7 k-mesh) on 4 vCPUs (AMD EPYC).", "PBEsol+U relaxation (10 atoms, 4×4×4 k-mesh, spin-polarised, 6 steps): 21 s on 4 vCPUs (AMD EPYC).", "PBEsol+U single point with band energies, 3 runs (10 atoms, 7×7×7 k-mesh, spin-polarised): from 17 s (bands at 11 k-points) to 22 s (bands at 37 k-points) on 4 vCPUs (AMD EPYC), summing to 60 s.", "PBEsol+U DFPT permittivity and Born charges with their ground state (10 atoms, 5×5×5 k-mesh, 6×6×6 k-mesh for the field's response in a reduced basis, 10×10×10 k-mesh for the sum of the electric susceptibility, spin-polarised): 2.5 min on 4 vCPUs (AMD EPYC).", "phonopy, phonon spectrum and thermal properties from given force constants (10 atoms): 3 s on 4 vCPUs (AMD EPYC).", "phonopy, phonon density of states from given force constants (10 atoms): 3 s on 4 vCPUs (AMD EPYC).", "phonopy, phonon dispersion from given force constants (10 atoms): 3 s on 4 vCPUs (AMD EPYC).", "Together these used 4.6 vCPU-hours."]}}